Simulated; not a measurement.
{"formula": "ZrNi3", "space_group": "P6_3/mmc", "property": "barrier to an atom's migration", "of": {"atom": "Ni", "mechanism": "vacancy", "path": "the easiest that leads in all three directions"}, "method": {"name": "r²SCAN in a supercell, on paths from nudged elastic bands in the learned potential PET-MAD", "program": "The DFT code, with UPET 0.3.1 and ASE 3.30 for the paths", "known_error": ""}, "notes": ["The barrier is the least energy, above the lowest form of one isolated vacancy, at which the hops that were found join into one network in three directions. The energy to make the vacancy, its binding to other defects, and zero-point motion are left out.", "The supercell has 48 atoms and repeats every 8.5 Å, with the crystal's lattice held. The vacancy is neutral, since the crystal is a metal.", "The potential's own figures and the size corrections come from structures that the learned potential PET-MAD relaxed and DFT didn't. The potential was trained on r²SCAN.", "Each energy has its own size correction, for the strain between the defect and its periodic copies, which the potential finds in a cell of 288 atoms.", "The search follows a limited number of forms and hops, and can miss a lower path.", "Fixed settings of the search for hops, unless a run says otherwise: BFGS relaxes the defect's forms to 0.015 eV/Å or for 150 steps, whichever comes first. Each hop is first relaxed halfway along, in up to 5 of the roomiest ways past the atoms in between. Only hops that may bear on a barrier, and a few more, get a band, by one of those ways. Another way gets one only if its middle lies below that band's top, so a lower way can be missed. A band starts with 5 to 9 images between its ends, and has springs of 1 eV/Å² and the improved tangent. FIRE moves it to 0.3 eV/Å or for 25 steps, and then, with its top image climbing and looser limits for the others, to 0.04 eV/Å or for 80 steps. A band that passes a resting place is split there. A top image that hasn't settled is then moved on its own, by BFGS. A hop is given up if its ends relax to other places, if over 0.12 eV/Å is left on its top image, or if an atom jumps over 2.2 Å between images. In a larger cell BFGS relaxes each form and saddle to 0.01 eV/Å or for 110 steps, with a saddle kept from moving along its unstable mode, or along its band if none is found. It counts as lost there if its fastest atom's distance to one of its 4 nearest neighbours changes by over 0.3 Å. Any band still running 120 minutes into the search is stopped, and so is any relaxation at 180 minutes.", "Fixed settings of the denser bands in PET-MAD: up to 12 hops that still have no saddle, and may decide the easiest path or the barrier that was asked for, get such bands from two starts, and keep the lower. Those have 7 to 35 images between their ends, whatever number the run has set, and springs of 5 eV/Å². FIRE moves them whole for up to 250 steps, and only then do their top images climb, by BFGS. They are given up 220 minutes into the search, and in this potential the search's other two limits on time are 180 minutes longer than usual.", "Fixed settings of DFT's correction of a hop: it takes up to 10 quasi-Newton steps, which start from the potential's force constants and move no atom over 0.2 Å. They end once the next is predicted to change the energy by under 0.02 eV, or 0.06 after the last that is allowed, and that change is added. A saddle whose first forces reach 0.15 eV/Å (rms) is also tested by a step off it, if any step is left."], "values": {"barrier_in_all_three_directions_eV": 2.32, "hops_calculated_in_DFT": [{"between": "two Ni sites", "length_Å": 2.82, "direction": "along a", "saddle_above_the_lowest_form_eV": 2.32}], "neighbours_of_the_moving_atom": {"at_the_limiting_saddle": "3 Zr at 2.38 to 2.46 Å and 5 Ni at 2.54 to 2.82 Å", "nearest_other_atom_there": "Ni at 3.29 Å", "nearest_Zr_there_had_they_not_moved": "2.18 to 2.30 Å", "nearest_Zr_when_it_is_on_its_lattice_site": "4 at 2.64 to 2.68 Å"}, "size_correction_in_the_barrier_eV": -0.05, "by_the_learned_potential_alone": {"barrier_in_all_three_directions_eV": 2.14, "energies_along_the_limiting_hop_without_size_correction_eV": [0.0, 0.62, 1.71, 2.19, 1.72, 0.63, 0.01], "limiting_hop_bows_by_Å": 0.0}}, "structure": {"cell": {"a": 5.269, "c": 4.267}, "sites": [["Zr", "2c", "1/3", "2/3", 0.25], ["Ni", "6h", 0.8448, 0.6896, 0.25]], "relaxed_in": "r²SCAN", "starting_structure": "a measured one from the Crystallography Open Database"}, "ground_state": {"method": "r²SCAN", "program": "dft", "energy_above_hull_meV_per_atom": 0, "magnetic_order": "none"}, "notes_on_the_results": {"notes": ["For the vacancy, DFT's energy is that of a structure which the potential relaxed and DFT didn't, since DFT's forces on it were already small. The path also needs 1 other kind of hop, with a lower saddle, which this calculation left to the potential. Only hops between Ni's own sites were tried, though in an alloy a path through another element's may be lower.", "On the potential's vacancy and saddle, r²SCAN found forces of 0.07 eV/Å (rms). Relaxing the saddle in r²SCAN moved atoms by up to 0.06 Å. That took 1 step for the saddle.", "Of 5 candidate hops, the potential has a finished band for 4. With no correction for the cell's size, it has the limiting hop's top at 2.19 eV. The lowest hops that this calculation left to the potential are one of 2.45 Å along a, with its top at 0.53 eV; one of 2.56 Å, at 1.45 eV; one of 3.55 Å, at 2.92 eV. Those with no finished band include one of 3.81 Å, whose roughly relaxed middle lies at 4.88 eV.", "The easiest path, which crosses the crystal along c, takes 1.71 eV, by a calculation that rests partly on structures which only the potential relaxed.", "In the supercell the potential has 1.45 eV for the saddle that limits its own easiest path, and on the same structures, with no atom moved, a second potential, PET-OMat, has 1.48 eV."]}, "run_times": {"this_property": ["The learned potential PET-MAD, relaxations and nudged elastic bands for a vacancy's hops, then single points of the smaller cell in PET-OMat (47 atoms, at least 4 paths, minima and saddles relaxed again with 287 atoms): 75 s on 16 vCPUs (Intel Xeon).", "The learned potential PET-MAD, finite-difference Hessian to precondition DFT's steps, 2 runs (47 atoms): 25 to 46 s each on 4 vCPUs.", "r²SCAN single point, 3 runs (47 atoms, 5×5×5 k-mesh): 63 to 77 s each on 16 vCPUs (AMD EPYC), summing to 3.6 min.", "Together these used 82 vCPU-minutes."]}}